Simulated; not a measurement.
{"fragment": "SiHCl3", "formula": "SiHCl3", "face": "MnP-type RhSi(011)", "about": "Part of a network of reactions for the thermal atomic layer deposition of RhSi on itself. The slab was cut from the crystal at rev-vdW-DF2's lattice (a = 5.570, b = 3.107, c = 6.393 Å), and is 7.0 Å thick, with its lowest 50% of atoms held and Si outermost. In rev-vdW-DF2 it had the lowest surface energy of 38 endings of 9 low-index faces that aren't polar, each in its smallest cell, at chemical potentials midway between those of the film's equilibria with its two neighbouring solids. In rev-vdW-DF2's tests of this slab with Cl, CO and an adatom, a finer k-mesh than the energies' moved an energy of adsorption by up to 0.02 eV (1.2%), and more held layers by 0.05 eV (3.8%), where the percentages are of those energies' mean size. The film is taken to be this form of the crystal, though it may grow in another, or be amorphous.", "method": "Plane-wave PAW DFT. rev-vdW-DF2 made the structures and vibrations, from starts that learned potentials proposed, and r²SCAN+rVV10, optB88-vdW and RPBE are single points on those structures. optB88-vdW is close kin to rev-vdW-DF2, so their agreement shows little, and RPBE has no dispersion, so it binds large fragments too weakly. A star marks what is adsorbed. Each fragment is alone in its cell on a clean face, where a film that grows is crowded and rough. Energies are electronic, with no zero-point energy unless they say so. The slab is Rh48Si48, with its lowest 48 atoms held, in a cell of 1.58 nm² by 25 Å, with a dipole correction. Its k-mesh is 2×2 shifted for structures and 2×2 shifted for energies, which are extrapolated from a Gaussian smearing of 0.2 eV. Each energy had a search for lower electronic states. rev-vdW-DF2's also tested for a magnet, and the other methods have spin only where it found one. Free molecules and solids were relaxed in rev-vdW-DF2 too, in cells and meshes of their own, and each method has one cutoff for them and the slab. Atoms count as bonded within 1.22 times the sum of their covalent radii plus 0.1 Å, and hollows of different stacking aren't told apart. Wavenumbers are with the slab held still, so by the reduced mass the stretch of a bond to one of its atoms is too low, by up to about half where that atom is much the lighter.", "search": "The learned potential PET-MAD relaxed 112 starts, which were made by bringing the free molecule down onto the face, so a form that lies behind a barrier isn't among them. It then tried 64 changes to the lowest. Another learned potential relaxed 144 more starts. DFT relaxed 5 of the proposed structures.", "known_errors": ["Against 9 binding energies of H, O and small molecules on Ru, Rh and Ir, derived from measurements, the mean absolute error was 0.33 eV (29% of the mean size) in rev-vdW-DF2, 0.49 (43%) in r²SCAN+rVV10, 0.33 (29%) in optB88-vdW and 0.29 (25%) in RPBE. In rev-vdW-DF2, all of them were too strong. RPBE's error is mostly that of NH₃ and two alkanes, which it binds too weakly or not at all. In rev-vdW-DF2, 7 differences between them of over 0.2 eV (0.61 on average) were 25% off, and 100% had the right sign. So rev-vdW-DF2 missed our pass mark (0.2 eV and 25%, with differences under 50% off and 85% right in sign). Trends between faces are barely tested. No measured case had a halogen, a precursor or a large ligand, or was on Mo or a compound.", "A random 75 early fragments were searched again, about three times as hard and from another seed. In rev-vdW-DF2 that found a state over 0.1 eV lower (3% of a mean formation energy) in 6 of them, by at most 0.8 eV. The larger ones among them had had about 50 to 65 starts on PET-MAD, where later ones have 112."], "adsorption_energy_eV": {"reaction": "SiHCl3(g) → SiHCl3*", "rev-vdW-DF2": -0.49, "r²SCAN+rVV10": -0.55, "optB88-vdW": -0.58, "RPBE": 0.23, "range": "0.81 eV, 175% of their mean size (0.09 eV without RPBE)", "signs": "differ, but only by RPBE's"}, "formation_energy_eV": {"reaction": "3 HCl(g) + SiH4(g) → SiHCl3* + 3 H2(g)", "rev-vdW-DF2": -2.91, "r²SCAN+rVV10": -3.09, "optB88-vdW": -3.08, "RPBE": -1.91, "range": "1.18 eV, 43% of their mean size (0.18 eV without RPBE)", "signs": "agree"}, "desorption": {"about": "Whole, by detailed balance with an ideal gas, assuming that every collision sticks with no barrier, on 15 sites a nm². It may react sooner. The adsorbate's atoms vibrate harmonically on a rigid slab, with imaginary modes and those under 50 cm⁻¹ raised to that, which understates the entropy of what is loosely bound.", "°C": [200, 300, 400], "rev-vdW-DF2_zero_point_change_on_adsorbing_eV": -0.01, "free_energy_of_adsorption_at_10_Pa_eV": {"rev-vdW-DF2": [0.68, 0.92, 1.15], "r²SCAN+rVV10": [0.62, 0.86, 1.09], "optB88-vdW": [0.6, 0.83, 1.06]}, "log10_rate_constant_per_s": {"rev-vdW-DF2": [11.1, 11.9, 12.4], "r²SCAN+rVV10": [10.5, 11.4, 11.9], "optB88-vdW": [10.2, 11.1, 11.7], "range": [0.9, 0.8, 0.7]}, "unbound_at_this_structure_or_too_weakly_bound_for_a_rate_in": ["RPBE"]}, "in_rev-vdW-DF2": {"bonded": "H to 1 Rh", "bonds_to_the_slab_Å": {"H3–Rh(s)": [1.98]}, "own_bonds_Å": {"Cl1–Si2": 2.05, "Si2–H3": 1.51, "Si2–Cl4": 2.05, "Si2–Cl5": 2.04}, "bader_charge_e": -0.04, "bader_charges_e": {"Cl1": -0.73, "Si2": 2.75, "H3": -0.59, "Cl4": -0.73, "Cl5": -0.73}, "work_function_eV": {"clean": 4.84, "with_it": 4.85}, "d_band_centre_of_the_bonded_atoms_when_clean_eV": -2.07, "largest_move_of_a_slab_atom_Å": 0.06, "wavenumbers_cm-1": "8 14 17 44 55 69 161 168 239 445 564 565 628 748 1976", "structure_Å": "Cl1 0.00 0.00 3.45; Si2 1.94 -0.07 2.78; H3 1.90 -0.31 1.29; Cl4 2.94 -1.59 3.70; Cl5 2.87 1.71 3.16; Rh(s) 2.78 -0.40 -0.48"}, "run_times": ["a search for a fragment's poses with the learned potential PET-MAD (101 atoms): 666 s on 16 vCPUs (AMD EPYC).", "relaxations with a learned potential, and not DFT (101 atoms): 19 s on one shared H100.", "rev-vdW-DF2 relaxation of a slab, 6 runs (96 to 101 atoms): 34 to 307 s each on 16 vCPUs (AMD EPYC).", "rev-vdW-DF2 single point on a slab, with a search for lower electronic states, 3 runs (96 to 101 atoms): 30 to 272 s each on 16 vCPUs (AMD EPYC).", "r²SCAN+rVV10 single point on a slab, with a search for lower electronic states, 2 runs (96 to 101 atoms): 138 to 192 s each on 16 vCPUs (AMD EPYC).", "optB88-vdW single point on a slab, with a search for lower electronic states, 2 runs (96 to 101 atoms): 26 to 31 s each on 16 vCPUs (AMD EPYC).", "RPBE single point on a slab, with a search for lower electronic states, 2 runs (96 to 101 atoms): 19 to 23 s each on 16 vCPUs (AMD EPYC).", "rev-vdW-DF2 force constants of an adsorbate by finite differences in the DFT code (101 atoms): 921 s on 16 vCPUs (AMD EPYC)."]}